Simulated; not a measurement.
{"formula": "BaSc2Si3O10", "space_group": "P2_1/m", "property": "spin–orbit splittings at the band edges", "method": {"name": "r²SCAN with spin–orbit coupling", "program": "dft", "known_error": "In our tests on 11 semiconductors with no atom heavier than tellurium, r²SCAN's split-off energies were typically 5% under the measured ones (in Carrier and Wei, arXiv:cond-mat/0403409), while its gaps are usually too narrow, and its spin splittings have had only one test against measurement (Sakano et al., arXiv:1205.3005)."}, "notes": ["The bands, and so the gap, were made self-consistent with spin–orbit coupling, with no atom moved.", "The crystal has an inversion, which with time reversal keeps every level twofold, so no band's spins are split.", "Coordinates of k are in the reciprocal axes of the conventional cell.", "The remaining notes are on the crystal's structure and ground state.", "The gap in r²SCAN is typically 20 to 30% too narrow, by our tests."], "structure": {"cell": {"a": 5.281, "b": 11.946, "c": 6.603, "beta": 107.19}, "sites": [["Ba", "2e", 0.2395, 0.25, 0.4757], ["Sc", "4f", 0.1518, 0.6018, 0.1777], ["Si", "2e", 0.427, 0.25, 0.0119], ["Si", "4f", 0.3029, 0.5537, 0.7105], ["O", "2e", 0.1239, 0.25, 0.8611], ["O", "2e", 0.6542, 0.25, 0.8929], ["O", "4f", 0.1018, 0.5425, 0.8576], ["O", "4f", 0.1485, 0.6116, 0.4865], ["O", "4f", 0.4565, 0.0609, 0.699], ["O", "4f", 0.4586, 0.1423, 0.1684]], "relaxed_in": "r²SCAN", "starting_structure": "a measured one from the Crystallography Open Database"}, "values": {"r²SCAN_gap_without_the_coupling_eV": 5.42, "r²SCAN_gap_with_the_coupling_eV": 5.42, "valence_top_at": "Γ", "conduction_bottom_at": "zone-boundary point k = (0.5, 0, 0)", "valence_spin_splitting_meV": 0, "valence_spin_splitting_coefficient_α_eV_Å": 0, "conduction_spin_splitting_meV": 0, "conduction_spin_splitting_coefficient_α_eV_Å": 0}, "ground_state": {"method": "r²SCAN", "program": "dft", "energy_above_hull_meV_per_atom": 0, "magnetic_order": "none"}, "notes_on_the_results": {"notes": ["Without the coupling, neither edge is a threefold level that lies clear of the other bands, so no split-off energy is given."]}, "run_times": {"this_property": ["r²SCAN+SOC single point with band energies (32 atoms, 24 k-points, with a search for the band edges): 19 min on 16 vCPUs (AMD EPYC)."]}}